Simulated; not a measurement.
{"formula": "BaNd2PdO5", "space_group": "P4/mbm", "property": "Bader charges", "method": {"name": "r²SCAN, with Bader's analysis of the density", "program": "our DFT code", "known_error": "In our tests on ten compounds of lanthanides with 4f in the core, our DFT code's charge on the lanthanide was 0.03 to 0.08 e higher than VASP's, and no other element's differed by more."}, "notes": ["Sites are numbered by element in the order of the structure's list, and are given only where an element's atoms differ by 0.05 e or more.", "A Bader charge is not an oxidation state: in a salt it's usually smaller, and in an alloy it also counts how the atoms share the space.", "Our own script averages the atoms' charges, and gives any maximum of the density on a bond between two like atoms of a non-metal or metalloid to those atoms.", "The remaining notes are on the crystal's structure and ground state.", "Nd is calculated as trivalent, with its 4f electrons held in the core, so their moment and levels are left out. Its PAW file is pslibrary's, regenerated with an added f projector that was set by agreement with VASP.", "The gap in r²SCAN is usually too narrow, but the 4f levels that are left out, above all Pr's and Tb's, can really lie inside a wide gap, and make the real one narrower still."], "structure": {"cell": {"a": 6.763, "c": 5.92}, "sites": [["Ba", "2a", 0, 0, 0], ["Nd", "4h", 0.1725, 0.6725, 0.5], ["Pd", "2d", 0, 0.5, 0], ["O", "2b", 0, 0, 0.5], ["O", "8k", 0.3594, 0.8594, 0.25]], "relaxed_in": "r²SCAN", "starting_structure": "a measured one from the Crystallography Open Database"}, "values": {"mean_charges_e": {"Ba": 1.55, "Nd": 2.14, "Pd": 0.74, "O": -1.31}, "charges_of_unlike_sites_e": {"O1": -1.44, "O2": -1.28}, "mean_basin_volumes_Å3": {"Ba": 23.2, "Nd": 15.6, "Pd": 16.6, "O": 12.9}}, "ground_state": {"method": "r²SCAN", "program": "our DFT code", "energy_above_hull_meV_per_atom": 0, "magnetic_order_without_4f_moments": "none"}, "run_times": {"this_property": ["Our DFT code, r²SCAN single point with Bader charges (18 atoms, 144 k-points): 28 s on 4 vCPUs (AMD EPYC)."]}}